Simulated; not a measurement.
{"step": "Al(C2H5)2(acac)* → Al(C2H5)(acac)* + C2H5*", "abbreviations": {"acac": "acetylacetonate, C5H7O2"}, "face": "θ-CuAl₂(101)", "about": "Part of a network of reactions for the thermal atomic layer deposition of CuAl2 on itself. The slab was cut from the crystal at rev-vdW-DF2's lattice (a = 6.044, c = 4.870 Å), and is 6.3 Å thick, with its lowest 42% of atoms held and Al and Cu outermost. In rev-vdW-DF2 its surface energy is 20% above that of the lowest face that was tried, (001), at chemical potentials midway between those of the film's equilibria with its two neighbouring solids. In rev-vdW-DF2's tests of this slab with Cl, CO and an adatom, a finer k-mesh than the energies' moved an energy of adsorption by up to 0.03 eV (2.5%), a wider cell (where the site was the same) by 0.01 eV (1.1%), and more held layers by 0.11 eV (10.4%), where the percentages are of those energies' mean size. By rev-vdW-DF2's static energies this ending would take up more Al even at the film's Al-poor limit, so a lone fragment here binds to a face that would probably be partly covered. The film is taken to be this form of the crystal, though it may grow in another, or be amorphous.", "method": "Plane-wave PAW DFT in our DFT code. rev-vdW-DF2 made the structures and vibrations, from starts that learned potentials proposed, and r²SCAN+rVV10, optB88-vdW and RPBE are single points on those structures. optB88-vdW is close kin to rev-vdW-DF2, so their agreement shows little, and RPBE has no dispersion, so it binds large fragments too weakly. A star marks what is adsorbed. Each fragment is alone in its cell on a clean face, where a film that grows is crowded and rough. Energies are electronic, with no zero-point energy unless they say so. The slab is Al64Cu32, with its lowest 40 atoms held, in a cell of 1.88 nm² by 25 Å, with a dipole correction. Its k-mesh is 2×2 shifted for structures and 2×2 shifted for energies, which are extrapolated from a Gaussian smearing of 0.2 eV. Each energy had a search for lower electronic states. rev-vdW-DF2's also tested for a magnet, and the other methods have spin only where it found one. Wavenumbers are with the slab held still, so by the reduced mass the stretch of a bond to one of its atoms is too low, by up to about half where that atom is much the lighter. Reactants and products are each at their lowest found, and apart, from runs that aren't among those timed here. Free molecules and solids were relaxed in rev-vdW-DF2 too, in cells and meshes of their own, and each method has one cutoff for them and the slab. Atoms count as bonded within 1.22 times the sum of their covalent radii plus 0.1 Å, and hollows of different stacking aren't told apart.", "search": "The learned potential PET-MAD began 18 scans and 40 guesses with the bonds half made, and refined the lowest, which it also tried at 24 other places. Another learned potential climbed from 32 copies of the lowest tops. A second search began from a low pose of Al(C2H5)2(acac)* that DFT had relaxed, and DFT also tried pulling that apart. DFT tried 4 of the lowest paths, and a lower one may exist. Moves between sites and conformers are taken to be faster than the step. One calculator jumped between all these structures, which is the likely cause of any warning on its trajectory's energy.", "known_errors": ["Against 15 barriers of small molecules on Ru, Rh, Ir and NiAl, derived from measurements (three are those of functionals that match molecular beams, one of them RPBE), the mean absolute error was 0.41 eV (46% of the mean size) in rev-vdW-DF2, 0.50 (55%) in r²SCAN+rVV10, 0.35 (39%) in optB88-vdW and 0.16 (18%) in RPBE. On average rev-vdW-DF2 put the 7 from the gas 0.56 eV (77%) too low, the 5 splittings on the surface 0.29 eV (31%) too low and the 3 recombinations 0.28 eV (22%) too high. In rev-vdW-DF2, 29 differences between them of over 0.2 eV (0.87 on average) were 58% off, and 86% had the right sign. So rev-vdW-DF2 missed our pass mark (0.2 eV and 25%, with differences under 50% off and 85% right in sign). RPBE met it. Trends between faces are barely tested. No measured case had a halogen, a precursor or a large ligand, or was on Mo or a silicide.", "In all 26 whole reactions that were checked against tabulated enthalpies (of metal halides, carbonyls and RuO₄), all four methods put the way from the gaseous precursor to the film too far uphill, by a mean 1.6 to 1.9 eV a molecule (47% to 57% of the mean size). Their spread doesn't show this error, and how it's shared among the steps is unknown.", "A random 162 steps were searched again on PET-MAD alone, about three times as hard and from another seed. In rev-vdW-DF2 its top was over 0.1 eV lower (about 14% of a typical barrier) in 24, and that much higher in 11. Only 10 of the lower ones were converged saddles that lead to the products, and those were at most 0.5 eV lower.", "As a test of the program alone, VASP made r²SCAN+rVV10 single points on the same structures for 1099 steps of smaller fragments without spin. Its barriers differed from our DFT code's by a mean 0.004 eV (0.6% of their mean size), and by at most 0.03."], "outcome": "The top is a saddle that was converged on DFT's forces, with a negative curvature along its mode. DFT relaxations from its two sides gave the structures before and after it. Those could stop at 0.05 eV/Å, so either may be a shelf and no true minimum.", "reaction_energy_eV": {"rev-vdW-DF2": -0.53, "r²SCAN+rVV10": -0.67, "optB88-vdW": -0.53, "RPBE": -0.62, "range": "0.14 eV, 24% of their mean size (0.14 eV without RPBE)", "signs": "agree"}, "in_rev-vdW-DF2": {"apart": {"Al(C2H5)2(acac)*": "O to 1 Al (×2); C to 1 Cu", "Al(C2H5)(acac)*": "Al to 2 Al and 1 Cu; C to 1 Al; O to 1 Al (×2)", "C2H5*": "C to 1 Al"}, "along_the_path": {"before": {"eV_against_the_top_on_the_structures_mesh": -0.63, "parting_Al1–C9_Å": 1.98, "bonded": "C to 1 Cu; O to 1 Al; C to 1 Al"}, "top": {"eV_against_the_top_on_the_structures_mesh": 0.0, "parting_Al1–C9_Å": 2.36, "bonded": "Al to 2 Al; C to 1 Al (×2); C to 1 Cu; O to 1 Al"}, "after": {"eV_against_the_top_on_the_structures_mesh": -0.12, "parting_Al1–C9_Å": 3.25, "bonded": "Al to 2 Al and 1 Cu; C to 1 Al (×2); C to 1 Cu; O to 1 Al"}}, "at_the_top": {"bonds_to_the_slab_Å": {"Al1–Al(s)": [2.83, 2.94], "C9–Al(s)": [2.2], "C20–Cu(s)": [2.08], "O21–Al(s)": [1.78], "C22–Al(s)": [2.4]}, "own_bonds_Å": {"Al1–C2": 1.97, "C2–C5": 1.54, "Al1–C9": 2.36, "C9–C12": 1.53, "C16–C20": 1.52, "Al1–O21": 1.88, "C20–O21": 1.48, "C20–C22": 1.49, "C22–C24": 1.4, "C24–C25": 1.5, "Al1–O29": 1.82, "C24–O29": 1.31}, "bader_charge_e": -1.39, "bader_charges_e": {"Al1": 2.23, "C2": -0.63, "C5": 0.03, "C9": -0.78, "C12": 0.01, "C16": 0.04, "C20": 0.2, "O21": -1.45, "C22": -0.32, "C24": 0.67, "C25": 0.01, "O29": -1.33}, "work_function_eV": {"clean": 4.58, "with_it": 4.22}, "d_band_centre_of_the_bonded_atoms_when_clean_eV": -3.3, "largest_move_of_a_slab_atom_Å": 0.83, "wavenumbers_cm-1": "25 39 66 77 84 95 110 122 138 151 162 181 183 195 205 217 230 242 259 272 281 316 338 362 392 432 488 527 537 571 595 608 639 711 749 796 874 897 906 935 943 954 985 986 993 1001 1009 1039 1144 1160 1175 1187 1194 1217 1340 1343 1348 1357 1371 1389 1394 1404 1409 1417 1425 1427 1435 1437 1449 1480 2886 2887 2895 2902 2909 2921 2927 2954 2958 2965 2967 2973 2975 2982 3009 3029 3037", "structure_Å": "Al1 0.00 0.00 2.22; C2 -1.25 0.50 3.66; H3 -1.17 -0.35 4.37; H4 -0.90 1.38 4.23; C5 -2.72 0.69 3.25; H6 -3.10 -0.19 2.70; H7 -2.84 1.56 2.59; H8 -3.38 0.84 4.12; C9 1.35 1.93 2.26; H10 1.36 1.29 3.17; H11 2.43 2.10 2.12; C12 0.64 3.24 2.60; H13 -0.45 3.13 2.65; H14 0.97 3.64 3.58; H15 0.86 4.02 1.85; C16 -1.49 -3.54 2.65; H17 -2.53 -3.38 2.34; H18 -1.33 -3.04 3.63; H19 -1.33 -4.62 2.79; C20 -0.52 -2.98 1.62; O21 -0.80 -1.53 1.48; C22 0.91 -3.18 1.97; H23 1.19 -4.22 2.19; C24 1.76 -2.22 2.55; C25 3.09 -2.61 3.11; H26 3.30 -3.68 2.99; H27 3.11 -2.35 4.18; H28 3.89 -2.03 2.62; O29 1.51 -0.94 2.63; Al(s) 1.17 1.50 0.12; Al(s) -1.03 -1.22 -0.25; Cu(s) -0.89 -3.85 -0.24; Al(s) 1.65 -3.39 -0.30"}}, "notes": ["Whatever has over nine atoms other than H is in a wider cell than the rest. Each energy is taken against its own cell's clean slab.", "In RPBE the reactant lies above the free molecule at this structure, so that method's rates here mean little.", "No barrier was sought between the gas and its adsorbed state."], "doubts": ["Some of these results are doubtful; see the notes after them."], "notes_on_the_results": {"doubts": ["On a rigid slab the saddle has no imaginary mode, so its lowest one is left out of the rates.", "The top moves an atom of the slab by 0.83 Å, so it doesn't simply lie on the face as that was cut."]}, "run_times": ["a search for a fragment's poses with the learned potential PET-MAD (125 atoms): 1,610 s on 16 vCPUs (Intel Xeon).", "a search for a step's saddles with the learned potential PET-MAD, 2 runs (125 atoms): 2,218 to 3,036 s each on 16 vCPUs (AMD EPYC).", "rev-vdW-DF2 search for a saddle and its ends in our DFT code, with the learned potential PET-MAD choosing the steps, 4 runs (125 atoms): 273 to 9,361 s each on 16 vCPUs (AMD EPYC, Intel Xeon).", "rev-vdW-DF2 relaxation of a slab in our DFT code (96 atoms): 142 s on 16 vCPUs (Intel Xeon).", "rev-vdW-DF2 single point on a slab in our DFT code, with a search for lower electronic states, 3 runs (96 to 125 atoms): 40 to 326 s each on 16 vCPUs (Intel Xeon).", "r²SCAN+rVV10 single point on a slab in our DFT code, with a search for lower electronic states, 2 runs (96 to 125 atoms): 136 to 381 s each on 16 vCPUs (Intel Xeon).", "optB88-vdW single point on a slab in our DFT code, with a search for lower electronic states, 2 runs (96 to 125 atoms): 31 to 106 s each on 16 vCPUs (AMD EPYC).", "RPBE single point on a slab in our DFT code, with a search for lower electronic states, 2 runs (96 to 125 atoms): 27 to 70 s each on 16 vCPUs (AMD EPYC, Intel Xeon).", "searches for saddles and their ends with a learned potential, and not DFT (125 atoms): 35 s on one shared H100.", "rev-vdW-DF2 force constants of an adsorbate by finite differences in our DFT code, 5 runs (125 atoms): 848 to 2,496 s each on 16 vCPUs (AMD EPYC, Intel Xeon)."]}